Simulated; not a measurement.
{"formula": "SrPd4Al6", "space_group": "P-6m2", "property": "optical response and colour of a metal", "method": {"name": "r²SCAN", "program": "dft", "known_error": "In our tests on 21 metals, its reflectance near 633 nm missed the measured one by 4 percentage points in the median, but by 19 to 28 in copper, TiN and AuAl₂, and in an earlier test by 38 in VN."}, "notes": ["The spectrum is that of independent particles, without local fields or spin–orbit coupling. The free electrons' damping isn't calculated, but taken as 0.1 eV. The transitions between bands are smeared by 0.1 eV, and their lifetimes, which would smooth peaks and dips, are left out.", "A reflectance is a flat surface's at normal incidence, and the colour is that of its mirror reflection in daylight. They and ε are means over polarisations. The film is free-standing and has that mean ε, and the sunlight is AM1.5G. The sphere is far smaller than the wavelength, and a value for a range is a mean over photon energy. The dip is the lowest clear local minimum from 390 to 750 nm, and its place is only rough.", "The lowest plasmon is taken as the first energy at which ε₁ rises through zero with an ε₂ under 2, or under 5 if that zero is sharp. The strongest peak of energy loss can lie far higher."], "values": {"unscreened_plasma_energy_of_free_electrons_eV": 5.11, "least_unscreened_plasma_energy_over_polarisations_eV": 3.83, "polarisation_of_plasmon_and_onset": "along c", "lowest_plasmon_eV": 2.94, "interband_onset_eV": null, "width_of_clear_window_above_plasmon_eV": 0.0, "reflectance_percent": {"450 nm": 53, "550 nm": 64, "633 nm": 70, "650 nm": 70}, "permittivity_at_633_nm": {"ε1": -12, "ε2": 13}, "dip_in_reflectance": {"wavelength_nm": 410, "reflectance_percent": 39}, "interband_ε2": {"0.5 eV": 97, "0.75 eV": 79, "1 eV": 51, "1.25 eV": 31, "1.5 eV": 20, "2 eV": 12, "3 eV": 6.9, "5 eV": 5.6}, "plasmonic_quality_−ε1/ε2_at_633_nm": 0.88, "colour_CIELAB": {"L*": 85, "a*": -1, "b*": 11, "C*": 11}, "sunlight_absorbed_by_an_opaque_piece_percent": 30, "daylight_through_a_10_nm_film_percent": 33, "width_of_hyperbolic_range_eV": 0.0, "absorption_of_a_small_sphere_in_water_um2_per_um3": {"400 to 700 nm": 26, "700 to 1350 nm": 3.4}, "mean_interband_ε2_from_800_to_2500_nm": 54}, "structure": {"cell": {"a": 7.282, "c": 4.115}, "sites": [["Sr", "1a", 0, 0, 0], ["Pd", "1c", "1/3", "2/3", 0], ["Pd", "3k", 0.7958, 0.2042, 0.5], ["Al", "3j", 0.5344, 0.4656, 0], ["Al", "3k", 0.2043, 0.7957, 0.5]], "relaxed_in": "r²SCAN", "starting_structure": "a calculated one from the Alexandria database"}, "ground_state": {"method": "r²SCAN", "program": "dft", "energy_above_hull_meV_per_atom": 34, "magnetic_order": "none"}, "notes_on_the_results": {"notes": ["The free electrons' plasma energy is 5.11 eV (3.8 across c and 7.0 along c). The plasmon is given for light polarised along c, where the crystal conducts best. With the transitions between bands, the lowest plasmon lies at 2.94 eV, where that polarisation's ε₁ rises through zero and ε₂, with the free electrons' part, is 3.8. With such a loss a zero counts only if its width is under a fifth of its energy, and this one's width is 0.42 eV. By axis, the lowest plasmons are: none under 8 eV (a zero at 0.36 eV is too damped) across c and 2.94 eV along c.", "Up to 8 eV, the mean ε₂ of the transitions between bands has local peaks of 97 at 0.6 eV and 10 at 3.6 eV. For light polarised along c, the ε₂ of the transitions between bands is already over 1 at 0.3 eV, the lowest energy that is looked at, so no onset is given. It is over 1 at the plasmon, so no clear window, in which it would stay under 1, opens there.", "At 633 nm, by axis, ε is −10 + 16i across c and −15 + 7.9i along c. Depending on the polarisation, it reflects 65% across c and 80% along c, a contrast of 15 points.", "Between 0.5 and 5 eV, a small sphere of it in water absorbs with its most prominent peak at 2.80 eV, where its cross-section for each volume is 46 μm² per μm³ and ε is −2.4 + 3.9i for the polarisation that absorbs most. By 5 eV that cross-section has risen further, to 92. The sphere's plasmon needs ε₁ near −3.5 and a small ε₂.", "From 2.95 eV to 3.71 eV, ε₁ is negative for one polarisation and positive for another, and that is the widest of several such stretches. But to count as hyperbolic it has to be larger in size than ε₂ in both, and no such range is 0.05 eV wide. Within that stretch it comes nearest at 3.01 eV, where ε is −2.4 + 8.4i across c and 1.2 + 4.4i along c."]}, "run_times": {"this_property": ["r²SCAN single point with independent-particle optics (11 atoms, 396 k-points, 135 bands, k·p interpolation between the k-points): 91 s on 4 vCPUs (AMD EPYC)."]}}